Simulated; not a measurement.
{"formula": "Ca6N3Br2F", "space_group": "P-3m1", "property": "relaxed structure and formation energy", "method": {"name": "r²SCAN", "program": "dft", "known_error": "On compounds other than oxides and halides in our tests, it missed measured formation enthalpies by 0.06 eV per atom and volumes by 1.6% on average. Its competing phases and elements may have used any of our builds. Put on one zero, their energies agreed within 0.13 meV per atom in nine of ten, but about one magnetic run in fifty ended in another state."}, "notes": ["A learned potential took the relaxation's first steps, and DFT finished it. No distortion of lower symmetry was looked for, except any that an order of spins or orbitals brings, so the crystal may be unstable against one.", "The hull is built from a list of measured and predicted phases of these elements, in the same method. Most of those were relaxed by a learned potential and then loosely by DFT, which in a few left the potential's cell as it was.", "A label such as Ca1 counts that element's sites, in the structure's order.", "The formation energy is relative to fcc Ca, N₂ molecules, solid Br₂ and F₂ molecules.", "Our list of phases has no other structure of this formula, so none was compared.", "The gap in r²SCAN is typically 20 to 30% too narrow, by our tests."], "structure": {"cell": {"a": 3.646, "c": 19.391}, "sites": [["Ca", "2c", 0, 0, 0.2934], ["Ca", "2d", "1/3", "2/3", 0.0631], ["Ca", "2d", "1/3", "2/3", 0.5806], ["N", "1a", 0, 0, 0], ["N", "2d", "1/3", "2/3", 0.3564], ["Br", "2d", "1/3", "2/3", 0.8218], ["F", "1b", 0, 0, 0.5]], "relaxed_in": "r²SCAN", "before_relaxation": {"source": "a calculated one, made by putting other elements into a structure from the Materials Project or the Crystallography Open Database and relaxing it with the learned potential PET-OMat", "space_group": "P-3m1", "cell": {"a": 3.666, "c": 19.671}, "sites": [["Ca", "2c", 0, 0, 0.2925], ["Ca", "2d", "1/3", "2/3", 0.0627], ["Ca", "2d", "1/3", "2/3", 0.5825], ["N", "1a", 0, 0, 0], ["N", "2d", "1/3", "2/3", 0.355], ["Br", "2d", "1/3", "2/3", 0.8225], ["F", "1b", 0, 0, 0.5]]}}, "values": {"formation_energy_eV_per_atom": -1.839, "energy_above_hull_meV_per_atom": 10, "cohesive_energy_eV_per_atom": 4.37, "band_gap_eV": 2.68, "gap_is_direct": false, "least_direct_gap_eV": 2.7, "density_g_per_cm3": 3.43, "volume_Å3_per_atom": 18.6, "magnetic_order": "none", "dimensions_of_bonding": 3, "is_polar": false, "nearest_neighbours_Å": {"Ca–N": 2.43, "Ca–F": 2.62, "Ca–Br": 3.07}, "neighbours": {"Ca1 and Ca2": "3 N at 2.43 Å and 3 Br at 3.07 Å [CaN₃Br₃ octahedron, angles 73 to 97°]", "Ca3": "3 N at 2.43 Å and 3 F at 2.62 Å [CaN₃F₃ octahedron, angles 87 to 97°]", "N1 and N2": "6 Ca at 2.43 Å", "Br": "6 Ca at 3.07 Å", "F": "6 Ca at 2.62 Å"}, "shortest_distances_of_other_pairs_Å": {"Ca–Ca": 3.23}, "lowest_mixture_of_other_formulas": [{"formula": "Ca2NBr", "space_group": "R-3m", "share_of_atoms": 0.667, "formation_energy_eV_per_atom": -1.641, "structure_is_from": "the Materials Project"}, {"formula": "Ca2NF", "space_group": "I4_1/amd", "share_of_atoms": 0.333, "formation_energy_eV_per_atom": -2.265, "structure_is_from": "the Materials Project"}], "energy_above_that_mixture_meV_per_atom": 10}, "notes_on_the_results": {"notes": ["Through their 3 N and 3 Br, Ca1 and Ca2 each share edges with 12 Ca, and corners with 6 Ca (Ca–N/Br–Ca 180°). Through its 3 N and 3 F, Ca3 shares edges with 12 Ca, and corners with 6 Ca (Ca–N/F–Ca 180°).", "No moments survive from a start with parallel spins.", "The band gap is indirect, from M to Γ. The least direct gap lies at Γ."]}, "run_times": {"relaxation_and_ground_state": ["The learned potential PET-MAD, first guess at the structure, which DFT may not use (12 atoms): 15 s on 4 vCPUs (AMD EPYC).", "r²SCAN single point, 2 runs (12 atoms): 15 s (200 k-points) and 18 s (98 k-points, spin-polarised) on 4 vCPUs (Intel Xeon).", "r²SCAN relaxation (12 atoms, 98 k-points, 5 steps): 20 s on 4 vCPUs (Intel Xeon).", "r²SCAN single point with band energies, 2 runs (12 atoms, 98 k-points): 14 s (bands at 8 k-points) and 18 s (bands at 38 k-points) on 4 vCPUs (Intel Xeon).", "Together these used 6.7 vCPU-minutes."]}}